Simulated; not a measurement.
{"formula": "Au2Pb", "space_group": "Fd-3m", "property": "phonon-limited electrical resistivity", "method": {"name": "An attempt at harmonic phonons and their coupling to the electrons by linear response in r²SCAN, without spin–orbit coupling", "program": "dft", "known_error": "In our tests, several metals that have been made had an imaginary phonon in PBEsol, and of the 48 that didn't, three had one in r²SCAN."}, "notes": ["The remaining notes are on the crystal's structure and ground state.", "A real form can lie above another if it is made at high pressure or temperature. DFT can also misrank two forms, as r²SCAN puts rutile above anatase, and hcp Co above bcc."], "caution": "The crystal's structure or ground state is in some doubt; see the notes after the results.", "structure": {"origin_choice": 2, "cell": {"a": 8.043}, "sites": [["Au", "16c", 0, 0, 0], ["Pb", "8b", 0.375, 0.375, 0.375]], "relaxed_in": "r²SCAN", "starting_structure": "a measured one from the Crystallography Open Database"}, "values": {"resistivity_300K_microohm_cm": null}, "ground_state": {"method": "r²SCAN", "program": "dft", "energy_above_hull_meV_per_atom": 14, "magnetic_order": "none"}, "notes_on_the_results": {"notes": ["No value is given. In r²SCAN it has an imaginary harmonic phonon, of 3.4i meV at q = (0.5, 0.5, 0.5) in the reciprocal axes of the cell that is given. The crystal may distort, or be held by its atoms' own motion, or the functional may be wrong. A mode this small can also come from too few k-points. In that phonon, Au has 100% of the atoms' mean square displacement. Of the mean square motion between Au and its nearest neighbours (Au), nearly all is across the bonds. Spin–orbit coupling is left out, which may matter with Au and Pb.", "The remaining notes are on the crystal's structure and ground state.", "Another structure of this formula, one from the Materials Project in space group Pbcn, lies 6 meV per atom below the crystal."]}, "run_times": {"this_property": ["r²SCAN single point, 2 runs (6 atoms): 5 s (4×4×4 k-mesh) and 8 s (8×8×8 k-mesh) on 4 vCPUs (Intel Xeon).", "r²SCAN relaxation, 3 runs (6 atoms): from 7 s (5×5×5 k-mesh, 3 steps) to 14 s (9×9×9 k-mesh, 4 steps) on 4 vCPUs (Intel Xeon), summing to 32 s.", "r²SCAN DFPT electron–phonon coupling with its ground state, Boltzmann resistivity and Eliashberg equations, stopped early after an imaginary phonon (6 atoms, 6×6×6 k-mesh, 2×2×2 q-mesh): 89 s on 16 vCPUs (Intel Xeon).", "Together these used 27 vCPU-minutes."]}}